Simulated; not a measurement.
{"formula": "Ag2O", "space_group": "Cmcm", "property": "relaxed structure and formation energy", "method": {"name": "r²SCAN", "program": "dft", "known_error": "On oxides and halides in our tests, it missed measured formation enthalpies by 0.07 eV per atom and volumes by 1% on average. Its competing phases and elements may have used any of our builds. Put on one zero, their energies agreed within 0.13 meV per atom in nine of ten, but about one magnetic run in fifty ended in another state."}, "notes": ["A learned potential took the relaxation's first steps, and DFT finished it. No distortion of lower symmetry was looked for, except any that an order of spins or orbitals brings, so the crystal may be unstable against one.", "The hull is built from a list of measured and predicted phases of these elements, in the same method. Most of those were relaxed by a learned potential and then loosely by DFT, which in a few left the potential's cell as it was.", "In our tests the cohesive energies of 22 transition metals missed by 0.4 eV per atom on average, and a compound carries its elements' errors in proportion.", "A label such as Ag1 counts that element's sites, in the structure's order.", "The formation energy is relative to fcc Ag and O₂ molecules.", "r²SCAN puts Cu's and Ag's filled d levels too high, so such a compound's gap is typically 0.8 to 1.5 eV too narrow, and can close."], "caution": "Some of these results are doubtful; see the notes after them.", "structure": {"cell": {"a": 4.432, "b": 5.726, "c": 7.445}, "sites": [["Ag", "4a", 0, 0, 0], ["Ag", "4c", 0, 0.3985, 0.25], ["O", "4c", 0, 0.8259, 0.25]], "relaxed_in": "r²SCAN", "before_relaxation": {"source": "a calculated one from the Open Quantum Materials Database", "space_group": "Cmcm", "cell": {"a": 4.503, "b": 5.845, "c": 7.317}, "sites": [["Ag", "4a", 0, 0, 0], ["Ag", "4c", 0, 0.3977, 0.25], ["O", "4c", 0, 0.8123, 0.25]]}}, "values": {"formation_energy_eV_per_atom": -0.119, "energy_above_hull_meV_per_atom": 29, "cohesive_energy_eV_per_atom": 2.98, "band_gap_eV": 0.27, "gap_is_direct": false, "least_direct_gap_eV": 1.25, "density_g_per_cm3": 8.15, "volume_Å3_per_atom": 15.74, "magnetic_order": "none", "dimensions_of_bonding": 3, "is_polar": false, "nearest_neighbours_Å": {"Ag–O": 2.11}, "neighbours": {"Ag1": "2 O at 2.11 Å (180° apart) and 6 Ag (2 at 2.94 and 4 at 2.95 Å)", "Ag2": "3 O (2 at 2.25 and 1 at 2.45 Å) and 6 Ag (2 at 2.94 and 4 at 2.95 Å)", "O": "5 Ag (2 at 2.11, 2 at 2.25 and 1 at 2.45 Å)"}, "lowest_mixture_of_other_formulas": [{"formula": "Ag3O", "space_group": "P-31m", "share_of_atoms": 0.667, "formation_energy_eV_per_atom": -0.128, "structure_is_from": "the Materials Project"}, {"formula": "AgO", "space_group": "P2_1/c", "share_of_atoms": 0.333, "formation_energy_eV_per_atom": -0.156, "structure_is_from": "the Materials Project"}], "energy_above_that_mixture_meV_per_atom": 18}, "measured": ["Measured on Ag2O (Pn-3m): band gap 1.46 eV.", "Measured on Ag2O (Pn-3m): band gap 1.46 eV (p-type).", "Measured on Ag2O (Pn-3m): band gap 1.4 eV.", "Measured on Ag2O (Pn-3m): band gap 1.2 eV (300 K).", "Measured on Ag2O (Pn-3m): band gap 1.2 eV.", "Measured on Ag2O (Pn-3m): band gap 1.2 eV (approximate value).", "Measured on Ag2O (Pn-3m): cohesive energy 2.9342 eV per atom (enthalpy of atomisation at 298 K).", "Measured on Ag2O (cubic, Pn-3m): cohesive energy 2.9219 eV per atom (0 K).", "Measured on Ag2O (Pn-3m): cohesive energy 2.92 eV per atom (heats of formation).", "Measured on Ag2O (Pn-3m): density 7.1 g/cm³ (293 to 298 K).", "Measured on Ag2O (Pn-3m): density 7.14 g/cm³ (298 K).", "Measured on Ag2O (Pn-3m): formation enthalpy -31.05 kJ/mol (298.15 K).", "Measured on Ag2O (Pn-3m): formation enthalpy -31.1 kJ/mol, or -0.107 eV/atom (298.15 K).", "Measured on Ag2O (Pn-3m): volume 17.98 Å³/atom (diffraction).", "Measured on Ag2O (Pn-3m): volume 17.50 Å³/atom (diffraction)."], "notes_on_the_results": {"notes": ["With a gap as narrow as this crystal's, r²SCAN can put the wrong valley lowest, as it does in Ge.", "Through its 2 O, Ag1 shares corners with 8 Ag (Ag–O–Ag 85 to 124°). Through its 3 O, Ag2 shares corners with 12 Ag (Ag–O–Ag 85 to 159°).", "The crystal lies 29 meV per atom above another structure of this formula, a measured one (COD 1010486) in space group Pn-3m. That structure has a formation energy of −0.148 eV per atom and 18.0 Å³ per atom, and is listed with 6 atoms in its primitive cell. On its own mesh of k-points, that structure's gap is 0.2 eV in r²SCAN (a full calculation, which looks between those k-points, may find it up to 1 eV narrower, or closed).", "No moments survive from a start with parallel spins.", "The band gap is indirect, from the zone-boundary point k = (0.5, 0.5, 0) to a point near k = (0, 0.13, 0). The least direct gap lies at a point near k = (0.06, 0.09, 0). Here k is in the reciprocal axes of the conventional cell."]}, "run_times": {"relaxation_and_ground_state": ["The learned potential PET-MAD, first guess at the structure, which DFT may not use (6 atoms): 13 s on 4 vCPUs (Intel Xeon).", "r²SCAN single point, 5 runs (6 atoms): from 5 s (144 k-points, light settings) to 14 s (512 k-points) on 4 vCPUs (Intel Xeon), summing to 40 s.", "r²SCAN relaxation (6 atoms, 192 k-points, 5 steps): 8 s on 4 vCPUs (Intel Xeon).", "r²SCAN single point with band energies, 4 runs (6 atoms, 288 k-points): from 8 s (bands at 10 k-points) to 20 s (bands at 220 k-points) on 4 vCPUs (Intel Xeon), summing to 50 s.", "Together these used 7.4 vCPU-minutes."]}}